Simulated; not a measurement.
{"formula": "Ti2NiSi2", "space_group": "C2/m", "property": "optical response and colour of a metal", "method": {"name": "r²SCAN", "program": "dft", "known_error": "In our tests on 21 metals, its reflectance near 633 nm missed the measured one by 4 percentage points in the median, but by 19 to 28 in copper, TiN and AuAl₂, and in an earlier test by 38 in VN."}, "notes": ["The spectrum is that of independent particles, without local fields or spin–orbit coupling. The free electrons' damping isn't calculated, but taken as 0.1 eV. The transitions between bands are smeared by 0.1 eV, and their lifetimes, which would smooth peaks and dips, are left out.", "A reflectance is a flat surface's at normal incidence, and the colour is that of its mirror reflection in daylight. They and ε are means over polarisations. The film is free-standing and has that mean ε, and the sunlight is AM1.5G. The sphere is far smaller than the wavelength, and a value for a range is a mean over photon energy.", "The lowest plasmon is taken as the first energy at which ε₁ rises through zero with an ε₂ under 2, or under 5 if that zero is sharp. The strongest peak of energy loss can lie far higher. Over 8 eV ε₁ often grazes zero, so the plasmon can be many eV wide, and another zero could have counted. Its energy hasn't been tested against measurement."], "values": {"unscreened_plasma_energy_of_free_electrons_eV": 2.43, "least_unscreened_plasma_energy_over_polarisations_eV": 2.21, "polarisation_of_plasmon_and_onset": "in the direction in which the crystal conducts best", "lowest_plasmon_eV": 19.08, "interband_onset_eV": null, "reflectance_percent": {"450 nm": 48, "550 nm": 49, "633 nm": 51, "650 nm": 52}, "permittivity_at_633_nm": {"ε1": 2.3, "ε2": 19}, "interband_ε2": {"0.5 eV": 58, "0.75 eV": 36, "1 eV": 33, "1.25 eV": 30, "1.5 eV": 24, "2 eV": 18, "3 eV": 13, "5 eV": 9.4}, "colour_CIELAB": {"L*": 75, "a*": 2, "b*": 1, "C*": 2}, "sunlight_absorbed_by_an_opaque_piece_percent": 46, "daylight_through_a_10_nm_film_percent": 26, "width_of_hyperbolic_range_eV": 0.0, "absorption_of_a_small_sphere_in_water_um2_per_um3": {"400 to 700 nm": 15, "700 to 1350 nm": 5.2}, "mean_interband_ε2_from_800_to_2500_nm": 34}, "structure": {"cell": {"a": 9.421, "b": 3.725, "c": 8.92, "beta": 117.95}, "sites": [["Ti", "4i", 0.0064, 0, 0.1774], ["Ti", "4i", 0.1868, 0, 0.5995], ["Ni", "4i", 0.2834, 0, 0.1396], ["Si", "4i", 0.3586, 0, 0.9285], ["Si", "4i", 0.4759, 0, 0.6187]], "relaxed_in": "r²SCAN", "starting_structure": "a calculated one from the Alexandria database"}, "ground_state": {"method": "r²SCAN", "program": "dft", "energy_above_hull_meV_per_atom": 32, "magnetic_order": "none"}, "notes_on_the_results": {"notes": ["The free electrons' plasma energy is 2.43 eV (2.7 at 23° from a, 2.3 along b and 2.2 at 51° from c). The plasmon is given for light polarised in the direction in which the crystal conducts best. That polarisation's ε₁ first rises through zero at 1.38 eV, but with an ε₂ of 21 that is too damped to count as a plasmon. The lowest zero that is sharp, or has little loss, is the plasmon at 19.08 eV.", "For light polarised in the direction in which the crystal conducts best, the ε₂ of the transitions between bands is already over 1 at 0.3 eV, the lowest energy that is looked at, so no onset is given. A clear window, in which it stays under 1 just above the plasmon, is looked for only where the plasmon lies under 5 eV.", "At 633 nm, by axis, ε is −0.23 + 17i nearly perpendicular to the bc plane, 2.1 + 22i along b and 5.0 + 18i at 4° from c. Depending on the polarisation, the reflectance runs from 48 to 54%, a contrast of 5 points by the unrounded values.", "The absorption of a small sphere of it in water has no strong, clear peak between 0.5 and 5 eV, but rises to 43 μm² per μm³ by 5 eV. The sphere's plasmon needs ε₁ near −3.5 and a small ε₂.", "From 5.47 eV to 6.88 eV, ε₁ is negative for one polarisation and positive for another, and that is the widest of several such stretches. But to count as hyperbolic it has to be larger in size than ε₂ in both, and no such range is 0.05 eV wide. Within that stretch it comes nearest at 6.16 eV, where ε is −1.8 + 9.5i along b and 2.0 + 11i at 8° from a."]}, "run_times": {"this_property": ["r²SCAN single point with independent-particle optics (10 atoms, 480 k-points, 74 empty bands, k·p interpolation between the k-points): 11 min on 16 vCPUs (AMD EPYC)."]}}